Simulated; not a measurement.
{"formula": "LaPt2Zn", "space_group": "R-3m", "property": "electric field gradients and quadrupole couplings", "method": {"name": "r²SCAN", "program": "dft", "known_error": "These runs use's own PAW data, which differ from the ground state's."}, "notes": ["The gradients are for atoms at rest. Vzz is the tensor's principal value of largest size. A coupling is the size of eQVzz/h, for the isotope's tabulated quadrupole moment Q (Stone, IAEA, INDC(NDS)-0833, 2021).", "Spin–orbit coupling is left out, which can move the gradients at and beside Pt. In our tests it moved some heavy elements' by next to nothing, and Bi's in Bi₂Se₃ by over half.", "We haven't compared a gradient at Pt with measurement, so the known error doesn't cover it."], "caution": "Some of these results are doubtful; see the notes after them.", "values": {"sites": {"La": {"Vzz_1e21_V_per_m2": -9.0, "asymmetry": 0.0, "isotope": "139La", "quadrupole_coupling_size_MHz": 44.8, "highest_NQR_line_MHz": 9.6}, "Pt": {"Vzz_1e21_V_per_m2": 17.7, "asymmetry": 0.0, "Vzz_axis": "along c"}, "Zn": {"Vzz_1e21_V_per_m2": 7.33, "asymmetry": 0.0, "isotope": "67Zn", "quadrupole_coupling_size_MHz": 21.6, "highest_NQR_line_MHz": 6.49}}}, "structure": {"cell": {"a": 4.366, "c": 15.037}, "sites": [["La", "3a", 0, 0, 0], ["Pt", "6c", 0, 0, 0.2102], ["Zn", "3b", 0, 0, 0.5]], "relaxed_in": "r²SCAN", "starting_structure": "a calculated one from the Alexandria database"}, "ground_state": {"method": "r²SCAN", "program": "dft", "energy_above_hull_meV_per_atom": 25, "magnetic_order": "none"}, "notes_on_the_results": {"notes": ["By Löwdin's projections in the DFT code, Pt's d orbitals hold 9.19 electrons, and dxy + dx²−y² − (dxz + dyz)/2 − dz² is −0.03, with z along the axis of Vzz. These counts move charge from anions to cations, so they compare only between sites with like neighbours, and to about 0.03 electron. A positive imbalance makes Vzz more positive, but uneven p orbitals, which aren't counted, often outweigh it.", "The gradient at Pt is what is left of large parts that cancel.", "At La and Zn, a coarser mesh of k-points may change the gradient by up to a quarter, or by 0.04 × 10²¹ V/m² where it is small."]}, "run_times": {"this_property": ["r²SCAN single point with electric field gradients (4 atoms, 16,000 k-points): 4.1 min on 4 vCPUs (Intel Xeon).", "r²SCAN single point with electric field gradients on a coarser k-mesh as a check (4 atoms, 5,400 k-points): 1.8 min on 4 vCPUs (Intel Xeon).", "r²SCAN single point (4 atoms, 2,700 k-points): 23 s on 4 vCPUs (AMD EPYC).", "Together these used 25 vCPU-minutes."]}}